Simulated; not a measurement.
{"formula": "Bi2O2ICl", "space_group": "P4mm", "property": "relaxed structure and formation energy", "method": {"name": "r²SCAN+rVV10", "program": "dft", "known_error": "On layered crystals in our tests, it missed measured formation enthalpies by 0.08 eV per atom and volumes by 1.9% on average. Its competing phases and elements may have used any of our builds. Put on one zero, their energies agreed within 0.13 meV per atom in nine of ten, but about one magnetic run in fifty ended in another state."}, "notes": ["The values with spin–orbit coupling rest on a further run, with no atom moved. All the others leave it out. In our tests on four compounds of Pb, formation energies lay 0.12 eV per atom below measured enthalpies on average without the coupling, and 0.03 below with it.", "The hull is built from a list of measured and predicted phases of these elements, in the same method. Most of those were relaxed by a learned potential and then loosely by DFT, which in a few left the potential's cell as it was.", "Without spin–orbit coupling, which lowers free atoms of Tl, Pb, Bi and Po, the cohesive energy is too high.", "A label such as Bi1 counts that element's sites, in the structure's order.", "Our list of phases has no other structure of this formula, so none was compared.", "The gap in r²SCAN+rVV10 is typically 20 to 30% too narrow, by our tests.", "With spin–orbit coupling a gap in r²SCAN+rVV10 is usually too narrow, so it needn't be nearer the real one than the gap without."], "structure": {"cell": {"a": 3.934, "c": 8.356}, "sites": [["Bi", "1a", 0, 0, 0], ["Bi", "1b", 0.5, 0.5, 0.2963], ["O", "2c", 0.5, 0, 0.1484], ["I", "1a", 0, 0, 0.5187], ["Cl", "1b", 0.5, 0.5, 0.8417]], "relaxed_in": "r²SCAN+rVV10", "before_relaxation": {"source": "a calculated one, made by putting other elements into a structure from the Materials Project or the Crystallography Open Database and relaxing it with the learned potential PET-OMat", "space_group": "P4mm", "cell": {"a": 3.959, "c": 9.325}, "sites": [["Bi", "1a", 0, 0, 0], ["Bi", "1b", 0.5, 0.5, 0.2707], ["O", "2c", 0.5, 0, 0.1346], ["I", "1a", 0, 0, 0.4747], ["Cl", "1b", 0.5, 0.5, 0.8498]]}}, "values": {"formation_energy_eV_per_atom": -1.289, "energy_above_hull_meV_per_atom": 12, "cohesive_energy_eV_per_atom": 3.55, "band_gap_eV": 1.87, "gap_is_direct": false, "least_direct_gap_eV": 2.37, "density_g_per_cm3": 7.86, "volume_Å3_per_atom": 21.55, "magnetic_order": "none", "formation_energy_with_spin_orbit_eV_per_atom": -1.132, "band_gap_with_spin_orbit_eV": 1.44, "least_direct_gap_with_spin_orbit_eV": 1.7, "dimensions_of_bonding": 2, "is_polar": true, "nearest_neighbours_Å": {"Bi–O": 2.32, "Bi–Cl": 3.08, "Bi–I": 3.35}, "neighbours": {"Bi1": "4 O at 2.33 Å and 4 Cl at 3.08 Å", "Bi2": "4 O at 2.32 Å and 4 I at 3.35 Å [BiO₄I₄ square antiprism]", "O": "4 Bi (2 at 2.32 and 2 at 2.33 Å)", "I": "4 Bi at 3.35 Å", "Cl": "4 Bi at 3.08 Å"}, "shortest_distances_of_other_pairs_Å": {"Bi–Bi": 3.72}, "lowest_mixture_of_other_formulas": [{"formula": "BiOCl", "space_group": "P4/nmm", "share_of_atoms": 0.5, "formation_energy_eV_per_atom": -1.504, "structure_is_from": "the Materials Project"}, {"formula": "BiOI", "space_group": "P4/nmm", "share_of_atoms": 0.5, "formation_energy_eV_per_atom": -1.098, "structure_is_from": "the Materials Project"}], "energy_above_that_mixture_meV_per_atom": 12}, "measured": ["Measured on Bi2ClIO2 (alloy, P4/nmm): band gap 1.86 eV (optical absorption edge)."], "notes_on_the_results": {"notes": ["DFT reaches this structure both by itself and after a learned potential has taken the relaxation's first steps. No distortion of lower symmetry was looked for, except any that an order of spins or orbitals brings, so the crystal may be unstable against one.", "Through its 4 O and 4 Cl, Bi1 shares faces with 4 Bi, edges with 4 Bi, and corners with 4 Bi. Through its 4 O and 4 I, Bi2 shares faces with 4 Bi, edges with 4 Bi, and corners with 4 Bi.", "The strongest bonds, judged by their lengths, form layers, and the shortest contact between those is I–Cl at 3.88 Å.", "The formation energy is relative to rhombohedral Bi, O₂ molecules, solid I₂ and Cl₂ molecules.", "No moments survive from a start with parallel spins.", "The band gap is indirect, from X to Z. The least direct gap lies at Z."]}, "run_times": {"relaxation_and_ground_state": ["The learned potential PET-MAD, first guess at the structure, which DFT may not use (6 atoms): 12 s on 4 vCPUs (AMD EPYC).", "r²SCAN+rVV10 single point, 3 runs (6 atoms): from 3 s (75 k-points) to 16 s (64 k-points, spin-polarised) on 4 vCPUs, summing to 28 s.", "r²SCAN+rVV10 relaxation, 4 runs (6 atoms): from 10 s (75 k-points, 6 steps) to 16 s (64 k-points, 7 steps) on 4 vCPUs, summing to 48 s.", "r²SCAN+rVV10 single point with band energies, 2 runs (6 atoms, 64 k-points): 14 s (bands at 14 k-points) and 26 s (bands at 65 k-points) on 4 vCPUs (Intel Xeon).", "r²SCAN+rVV10+SOC single point with band energies (6 atoms, 75 k-points, bands at 12 k-points): 13 s on 4 vCPUs (Intel Xeon 6975P-C).", "r²SCAN+rVV10+SOC single point with band energies (6 atoms, 75 k-points, with a search for the band edges over many further k-points): 7 s on 16 vCPUs (AMD EPYC).", "Together these used 11 vCPU-minutes."]}}